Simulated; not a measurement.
{"material": "ScPt on GaN(10-10)", "family": "contacts to nitride semiconductors", "design": {"semiconductor": "GaN", "face": "(10-10)", "contact": "ScPt"}, "name": "ScPt on GaN(10-10)", "semiconductor": "GaN", "semiconductor_face": "(10-10)", "contact": "ScPt", "contact_structure": "relaxed from COD 1523662", "contact_space_group": "Pm-3m", "spin": "none, so any magnetic order is left out", "terminating_element": null, "segregated_element": null, "method": "Periodic cells of alternating semiconductor and contact, each with two interfaces and its own orientation of the contact, which takes the strain. The learned potential PET-MAD chose each cell's endings and arrangement. Our DFT code then relaxed all but the semiconductor's middle in r²SCAN (PAW, 480 eV). A barrier joins r²SCAN's Fermi level to the bulk's HSE06 band edges through the electrostatic potential in that middle, with spin–orbit coupling in the valence edge. It and the interface energy are means of the cell's two interfaces. The interface energy is against the bulk semiconductor and the strained contact, whose strain energy is the learned potential's, at the chemical potentials given, which are in the middle of any range that is left free, and against the pure element for any added atoms. That with no reservoir has each cell at the potentials that favour it least, of those that the two crystals allow. A relaxation has settled once its forces are under 0.12 eV/Å and the next step promises under 0.03 eV, or once they are under 0.35 eV/Å and two steps have gained under 0.03 eV.", "check_against_measurements": {"summary": "This method failed its comparison with measurements on such contacts. Against published electron barriers of 13 contacts on GaN and AlN, it was 1.16 eV off (root mean square), though studies of n-type and p-type layers differ by more than that among themselves. Within one study, the difference between two contacts was 1.00 eV off, which is worse than the 0.42 eV of predicting none. AlGaN₂, BN, most compounds and interface energies are unchecked. That comparison came before the search was made to favour stoichiometric faces, and a rerun of most of its cases was still worse than predicting none. The calculated gaps of GaN and AlN are 3.15 and 5.61 eV, against a measured 3.43 (Liu et al., MRS Proceedings) and 6.02 (Physical Review B 82, 075208, 2010). So these values are this method's, and aren't known to be a real contact's.", "properties": {}}, "notes": ["every interface is clean and at 0 K; the search lets the outer 3 to 4 Å of each crystal mix, which for a reactive metal can take up most or all of the contact, as that may be only 11 Å thick", "the search is short and can miss the lowest arrangement, and the barriers have no image lowering or band bending", "the k-mesh is shifted to leave out the zone's centre, so states at a band's very edge aren't sampled; a negative barrier means that the Fermi level lies in the band, and its size is rough", "VASP supplied the band edges' small steps from the k-mesh to the true extrema, and the spin–orbit shift", "in choosing the cells, any more or less N than a stoichiometric face has was priced at whichever end of the semiconductor's range of chemical potentials favours it least"], "caution": "Some of these results are doubtful; see the notes after them.", "electron_barrier_eV": 1.08, "hole_barrier_eV": 2.07, "hse06_band_gap_eV": 3.15, "interface_energy_J_per_m2": -0.27, "interface_energy_with_no_reservoir_J_per_m2": 1.33, "values_are": "means over the cells", "cells_without_a_result": 0, "barrier_standard_error_eV": 0.27, "barrier_standard_error_is": "from the 0.27 eV by which such a contact's cells usually scatter", "chemical_potentials_against_the_elements_eV": {"Ga": -0.65, "N": -0.65, "Sc": -1.32, "Pt": -1.32}, "cells": [{"contact_face": "(100)", "contact_strains_percent": [5.4, -2.9], "area_angstrom2": 66.2, "formula": "Ga63N69Pt24Sc31", "electron_barrier_eV": 1.08, "hole_barrier_eV": 2.07, "interface_energy_J_per_m2": -0.27, "rough_electron_barriers_at_the_semiconductors_upper_and_lower_faces_from_the_field_in_its_middle_eV": [1.16, 1.01], "k_mesh": [4, 4, 1], "largest_force_eV_per_angstrom": 0.056, "relaxation_settled": true, "thickest_mixed_layer_angstrom": 2.7, "contact_atoms": 55, "contact_atoms_over_3.6_angstrom_from_the_semiconductors": 29, "structure_from_the_learned_potential": {"lattice_angstrom": [[6.377, 0.0, 0.0], [0.0, 10.388, 0.0], [1.488, -1.274, 38.157]], "species": ["Sc", "Sc", "Sc", "Sc", "Sc", "Sc", "Pt", "Pt", "Pt", "Pt", "Pt", "Pt", "Ga", "Sc", "Sc", "Sc", "Sc", "Sc", "N", "N", "Ga", "N", "N", "N", "Sc", "N", "N", "Ga", "N", "Ga", "Ga", "Ga", "Ga", "Ga", "Ga", "N", "N", "N", "N", "N", "N", "N", "N", "Ga", "Ga", "Ga", "Ga", "Ga", "N", "Ga", "N", "Ga", "N", "Ga", "N", "Ga", "N", "Ga", "N", "Ga", "N", "Ga", "N", "Ga", "N", "Ga", "N", "Ga", "N", "Ga", "N", "Ga", "N", "Ga", "N", "Ga", "N", "Ga", "N", "Ga", "N", "Ga", "N", "Ga", "N", "Ga", "N", "Ga", "N", "Ga", "N", "Ga", "N", "Ga", "N", "Ga", "N", "Ga", "N", "Ga", "N", "Ga", "N", "Ga", "N", "Ga", "N", "Ga", "N", "Ga", "N", "Ga", "Ga", "Ga", "Ga", "N", "N", "N", "N", "N", "N", "N", "Ga", "Ga", "Ga", "Ga", "N", "Ga", "Ga", "Ga", "N", "N", "N", "N", "Ga", "N", "N", "Ga", "Ga", "N", "N", "Ga", "Ga", "Sc", "Sc", "Sc", "N", "N", "N", "N", "N", "Sc", "Sc", "Sc", "Sc", "Ga", "Ga", "Pt", "Pt", "Pt", "Pt", "Pt", "Pt", "Sc", "Sc", "Sc", "Sc", "Sc", "Sc", "Pt", "Pt", "Pt", "Pt", "Pt", "Pt", "Sc", "Sc", "Sc", "Sc", "Sc", "Sc", "Pt", "Pt", "Pt", "Pt", "Pt", "Pt"], "cartesian_positions_angstrom": [[0.982, 5.209, -14.918], [1.067, 1.498, -14.939], [4.24, 5.181, -14.87], [4.212, 1.569, -14.927], [4.249, 8.597, -14.61], [1.034, 8.589, -14.364], [5.864, 3.343, -13.759], [2.58, 3.364, -13.671], [2.564, 6.37, -13.204], [5.733, 6.639, -13.238], [5.74, 0.214, -13.24], [2.776, 0.394, -12.7], [4.278, 2.468, -12.062], [1.008, 2.261, -11.839], [3.139, 8.327, -11.686], [4.776, 5.196, -10.516], [1.614, 5.293, -10.485], [4.774, 0.151, -10.354], [4.607, 8.477, -10.242], [1.744, 8.365, -10.185], [1.723, 10.332, -10.174], [4.739, 3.058, -10.227], [1.54, 3.225, -10.135], [6.34, 5.759, -9.348], [6.339, 7.853, -9.329], [3.214, 5.804, -9.275], [0.1, 0.602, -9.264], [3.124, 2.591, -9.184], [3.187, 0.659, -9.12], [6.352, 2.589, -9.158], [3.214, 7.745, -9.059], [6.369, 5.205, -7.436], [3.19, 5.187, -7.397], [0.025, 10.387, -7.353], [3.195, 10.393, -7.321], [3.181, 3.24, -7.366], [6.356, 3.237, -7.366], [6.378, 8.443, -7.318], [3.194, 8.425, -7.292], [1.584, 5.822, -6.479], [4.786, 5.826, -6.47], [4.802, 0.646, -6.44], [1.597, 0.647, -6.421], [1.588, 2.601, -6.432], [1.577, 7.781, -6.409], [4.77, 2.599, -6.429], [4.805, 7.785, -6.4], [4.788, 0.002, -4.59], [4.782, 8.434, -4.586], [4.784, 5.196, -4.605], [4.781, 3.241, -4.605], [1.593, -0.001, -4.584], [1.595, 8.43, -4.59], [1.592, 5.198, -4.608], [1.592, 3.243, -4.607], [3.188, 7.792, -3.682], [3.188, 5.836, -3.682], [3.188, 2.599, -3.682], [3.188, 0.642, -3.682], [6.377, 7.792, -3.682], [6.377, 5.836, -3.682], [6.377, 2.599, -3.682], [6.377, 0.642, -3.682], [6.377, 0.002, -1.841], [6.377, 8.433, -1.841], [6.377, 5.196, -1.841], [6.377, 3.239, -1.841], [3.188, 0.002, -1.841], [3.188, 8.433, -1.841], [3.188, 5.196, -1.841], [3.188, 3.239, -1.841], [4.783, 7.792, -0.92], [4.783, 5.836, -0.92], [4.783, 2.599, -0.92], [4.783, 0.642, -0.92], [1.594, 7.792, -0.92], [1.594, 5.836, -0.92], [1.594, 2.599, -0.92], [1.594, 0.642, -0.92], [1.594, 0.002, 0.92], [1.594, 8.433, 0.92], [1.594, 5.196, 0.92], [1.594, 3.239, 0.92], [4.783, 0.002, 0.92], [4.783, 8.433, 0.92], [4.783, 5.196, 0.92], [4.783, 3.239, 0.92], [6.377, 7.792, 1.841], [6.377, 5.836, 1.841], [6.377, 2.599, 1.841], [6.377, 0.642, 1.841], [3.188, 7.792, 1.841], [3.188, 5.836, 1.841], [3.188, 2.599, 1.841], [3.188, 0.642, 1.841], [3.188, 0.002, 3.682], [3.188, 8.433, 3.682], [3.188, 5.196, 3.682], [3.188, 3.239, 3.682], [6.377, 0.002, 3.682], [6.377, 8.433, 3.682], [6.377, 5.196, 3.682], [6.377, 3.239, 3.682], [1.594, 7.793, 4.599], [1.594, 5.84, 4.59], [1.598, 2.601, 4.6], [1.603, 0.644, 4.594], [4.784, 7.793, 4.599], [4.782, 5.841, 4.59], [4.78, 2.601, 4.599], [4.773, 0.644, 4.595], [4.776, 5.201, 6.414], [1.602, 5.201, 6.416], [1.636, 10.389, 6.418], [4.742, 10.388, 6.419], [4.769, 3.244, 6.447], [1.612, 3.244, 6.449], [1.595, 8.434, 6.46], [4.781, 8.433, 6.46], [6.377, 0.686, 7.208], [6.376, 5.838, 7.322], [3.189, 5.832, 7.332], [0.002, 2.638, 7.34], [6.377, 7.796, 7.372], [3.188, 7.792, 7.378], [3.192, 2.572, 7.393], [3.189, 0.617, 7.431], [0.003, 0.13, 8.965], [6.379, 5.136, 9.124], [3.192, 5.12, 9.138], [0.004, 3.189, 9.217], [3.185, 8.443, 9.24], [3.197, 3.165, 9.255], [6.375, 8.517, 9.281], [3.189, 10.407, 9.358], [1.593, 5.826, 9.972], [4.783, 5.82, 9.983], [4.757, 7.748, 10.095], [1.613, 7.751, 10.099], [4.896, 0.584, 10.194], [1.481, 0.584, 10.196], [1.592, 2.562, 10.218], [4.801, 2.564, 10.228], [6.364, 9.888, 11.392], [4.957, 5.504, 12.01], [1.624, 5.528, 12.012], [1.617, 3.389, 11.997], [4.816, 3.391, 12.016], [4.942, 7.994, 12.037], [1.455, 7.95, 12.066], [3.305, 5.68, 13.122], [0.04, 2.872, 13.155], [3.225, 7.921, 13.17], [3.216, 3.369, 13.3], [-0.001, 7.869, 13.527], [2.525, 0.362, 14.168], [5.742, 0.275, 14.135], [0.51, 5.333, 14.646], [3.956, 5.656, 15.199], [4.185, 1.878, 15.502], [1.004, 1.937, 15.567], [4.166, 9.126, 15.532], [1.015, 9.214, 15.662], [5.677, 3.874, 16.602], [5.73, 7.204, 16.712], [2.498, 3.905, 16.675], [2.498, 7.224, 16.732], [5.756, 0.38, 17.14], [2.594, 0.4, 17.172], [0.936, 8.889, 18.602], [0.907, 5.521, 18.388], [0.928, 2.298, 18.543], [4.135, 8.817, 18.499], [4.13, 5.519, 18.281], [4.134, 2.306, 18.518], [5.696, 7.201, 20.088], [5.701, 3.947, 20.085], [5.699, 0.319, 20.13], [2.54, 7.205, 20.09], [2.537, 3.952, 20.065], [2.526, 0.324, 20.127], [0.944, 8.836, 21.708], [0.942, 5.785, 21.803], [0.94, 2.106, 21.507], [4.104, 8.844, 21.692], [4.088, 5.796, 21.897], [4.107, 2.158, 21.531]]}, "structure_relaxed_in_r2scan": {"lattice_angstrom": [[6.377, 0.0, 0.0], [0.0, 10.388, 0.0], [1.259, -1.372, 38.135]], "species": ["Sc", "Sc", "Sc", "Sc", "Sc", "Sc", "Pt", "Pt", "Pt", "Pt", "Pt", "Pt", "Ga", "Sc", "Sc", "Sc", "Sc", "Sc", "N", "N", "Ga", "N", "N", "N", "Sc", "N", "N", "Ga", "N", "Ga", "Ga", "Ga", "Ga", "Ga", "Ga", "N", "N", "N", "N", "N", "N", "N", "N", "Ga", "Ga", "Ga", "Ga", "Ga", "N", "Ga", "N", "Ga", "N", "Ga", "N", "Ga", "N", "Ga", "N", "Ga", "N", "Ga", "N", "Ga", "N", "Ga", "N", "Ga", "N", "Ga", "N", "Ga", "N", "Ga", "N", "Ga", "N", "Ga", "N", "Ga", "N", "Ga", "N", "Ga", "N", "Ga", "N", "Ga", "N", "Ga", "N", "Ga", "N", "Ga", "N", "Ga", "N", "Ga", "N", "Ga", "N", "Ga", "N", "Ga", "N", "Ga", "N", "Ga", "N", "Ga", "N", "Ga", "Ga", "Ga", "Ga", "N", "N", "N", "N", "N", "N", "N", "Ga", "Ga", "Ga", "Ga", "N", "Ga", "Ga", "Ga", "N", "N", "N", "N", "Ga", "N", "N", "Ga", "Ga", "N", "N", "Ga", "Ga", "Sc", "Sc", "Sc", "N", "N", "N", "N", "N", "Sc", "Sc", "Sc", "Sc", "Ga", "Ga", "Pt", "Pt", "Pt", "Pt", "Pt", "Pt", "Sc", "Sc", "Sc", "Sc", "Sc", "Sc", "Pt", "Pt", "Pt", "Pt", "Pt", "Pt", "Sc", "Sc", "Sc", "Sc", "Sc", "Sc", "Pt", "Pt", "Pt", "Pt", "Pt", "Pt"], "cartesian_positions_angstrom": [[1.075, 5.25, -14.87], [1.126, 1.592, -14.984], [4.339, 5.24, -14.863], [4.282, 1.562, -14.913], [4.343, 8.568, -14.552], [1.118, 8.616, -14.33], [5.908, 3.396, -13.725], [2.711, 3.415, -13.65], [2.694, 6.427, -13.17], [5.868, 6.562, -13.124], [5.839, 0.278, -13.176], [2.694, 0.332, -12.858], [4.351, 2.437, -12.049], [1.103, 2.318, -11.838], [3.116, 8.384, -11.665], [4.768, 5.196, -10.546], [1.605, 5.33, -10.502], [4.793, 0.193, -10.338], [4.604, 8.523, -10.222], [1.737, 8.382, -10.152], [1.721, 10.354, -10.193], [4.724, 3.06, -10.188], [1.536, 3.262, -10.103], [6.327, 5.776, -9.345], [6.326, 7.874, -9.328], [3.212, 5.812, -9.272], [0.114, 0.607, -9.233], [3.114, 2.603, -9.17], [3.181, 0.668, -9.113], [6.351, 2.598, -9.158], [3.218, 7.757, -9.056], [6.366, 5.21, -7.451], [3.189, 5.195, -7.41], [0.029, 10.388, -7.348], [3.195, 10.396, -7.327], [3.177, 3.252, -7.348], [6.355, 3.246, -7.357], [6.378, 8.447, -7.304], [3.196, 8.435, -7.279], [1.583, 5.829, -6.481], [4.786, 5.834, -6.47], [4.804, 0.652, -6.438], [1.601, 0.654, -6.413], [1.584, 2.608, -6.432], [1.58, 7.785, -6.412], [4.768, 2.604, -6.432], [4.804, 7.789, -6.399], [4.787, 0.005, -4.597], [4.782, 8.438, -4.577], [4.784, 5.197, -4.614], [4.781, 3.242, -4.598], [1.593, 0.0, -4.588], [1.595, 8.432, -4.583], [1.591, 5.2, -4.618], [1.591, 3.245, -4.6], [3.188, 7.792, -3.682], [3.188, 5.836, -3.682], [3.188, 2.599, -3.682], [3.188, 0.642, -3.682], [6.377, 7.792, -3.682], [6.377, 5.836, -3.682], [6.377, 2.599, -3.682], [6.377, 0.642, -3.682], [6.377, 0.002, -1.841], [6.377, 8.433, -1.841], [6.377, 5.196, -1.841], [6.377, 3.239, -1.841], [3.188, 0.002, -1.841], [3.188, 8.433, -1.841], [3.188, 5.196, -1.841], [3.188, 3.239, -1.841], [4.783, 7.792, -0.92], [4.783, 5.836, -0.92], [4.783, 2.599, -0.92], [4.783, 0.642, -0.92], [1.594, 7.792, -0.92], [1.594, 5.836, -0.92], [1.594, 2.599, -0.92], [1.594, 0.642, -0.92], [1.594, 0.002, 0.92], [1.594, 8.433, 0.92], [1.594, 5.196, 0.92], [1.594, 3.239, 0.92], [4.783, 0.002, 0.92], [4.783, 8.433, 0.92], [4.783, 5.196, 0.92], [4.783, 3.239, 0.92], [6.377, 7.792, 1.841], [6.377, 5.836, 1.841], [6.377, 2.599, 1.841], [6.377, 0.642, 1.841], [3.188, 7.792, 1.841], [3.188, 5.836, 1.841], [3.188, 2.599, 1.841], [3.188, 0.642, 1.841], [3.188, 0.002, 3.682], [3.188, 8.433, 3.682], [3.188, 5.196, 3.682], [3.188, 3.239, 3.682], [6.377, 0.002, 3.682], [6.377, 8.433, 3.682], [6.377, 5.196, 3.682], [6.377, 3.239, 3.682], [1.596, 7.793, 4.603], [1.596, 5.84, 4.586], [1.599, 2.6, 4.605], [1.604, 0.642, 4.592], [4.784, 7.793, 4.604], [4.783, 5.841, 4.586], [4.781, 2.6, 4.604], [4.775, 0.643, 4.591], [4.782, 5.2, 6.42], [1.611, 5.2, 6.421], [1.642, 10.39, 6.427], [4.754, 10.389, 6.426], [4.782, 3.244, 6.444], [1.623, 3.244, 6.445], [1.608, 8.434, 6.452], [4.792, 8.433, 6.454], [6.385, 0.681, 7.219], [6.385, 5.84, 7.315], [3.197, 5.835, 7.332], [0.014, 2.631, 7.345], [6.391, 7.792, 7.368], [3.2, 7.794, 7.384], [3.205, 2.572, 7.396], [3.2, 0.62, 7.424], [0.016, 0.112, 8.99], [6.387, 5.146, 9.132], [3.198, 5.132, 9.156], [0.025, 3.203, 9.204], [3.203, 8.451, 9.235], [3.22, 3.176, 9.246], [6.398, 8.505, 9.237], [3.205, 10.412, 9.368], [1.597, 5.824, 9.983], [4.788, 5.835, 9.982], [4.789, 7.765, 10.088], [1.621, 7.747, 10.089], [4.913, 0.591, 10.185], [1.5, 0.6, 10.175], [1.612, 2.578, 10.207], [4.828, 2.567, 10.218], [6.412, 9.928, 11.48], [5.008, 5.509, 12.008], [1.679, 5.548, 12.049], [1.664, 3.418, 11.98], [4.881, 3.391, 11.998], [5.007, 8.039, 12.017], [1.487, 7.939, 12.047], [3.372, 5.698, 13.128], [0.119, 2.792, 13.105], [3.272, 8.02, 13.117], [3.284, 3.329, 13.244], [0.061, 7.813, 13.524], [2.203, 0.424, 13.928], [5.523, 0.332, 14.07], [0.531, 5.494, 14.935], [3.779, 5.632, 15.195], [3.978, 1.876, 15.485], [0.821, 1.964, 15.59], [3.969, 9.194, 15.474], [0.823, 9.284, 15.612], [5.494, 3.875, 16.616], [5.524, 7.258, 16.668], [2.332, 3.889, 16.698], [2.291, 7.251, 16.656], [5.563, 0.4, 17.109], [2.412, 0.401, 17.102], [0.776, 8.887, 18.584], [0.742, 5.574, 18.329], [0.77, 2.228, 18.578], [3.964, 8.907, 18.548], [3.95, 5.59, 18.289], [3.959, 2.238, 18.574], [5.55, 7.229, 20.073], [5.553, 3.932, 20.038], [5.558, 0.302, 20.167], [2.377, 7.226, 20.075], [2.365, 3.931, 20.045], [2.372, 0.31, 20.131], [0.794, 8.749, 21.783], [0.781, 5.667, 21.743], [0.788, 2.163, 21.524], [3.955, 8.665, 21.838], [3.967, 5.615, 21.768], [3.954, 2.173, 21.545]]}}], "notes_on_the_results": {"notes": ["in cell 1 one or more of the contact's atoms have at least four N neighbours, as in their nitride, which the mixed layer's thickness can miss; the barrier is that of this reacted interface", "in cell 1 the two interfaces together hold much more N than the semiconductor's formula gives, as the search could add and remove atoms; a real contact with less N to draw on could have another barrier", "in its cell the two crystals have mixed, so the interface isn't abrupt: the barrier there is that of the mixed layer found, and not of the contact's own crystal and face, and the interface energy includes the heat of that reaction, as far as this thin cell and short search let it go", "the search could add or remove atoms at the chemical potentials given, as if from a reservoir, and the interface energy includes what that gained; had the two crystals been their only source, with pure elements left over, the same cells would give 1.33 J/m², or less if those elements reacted in turn"]}, "run_times": ["structure search with the learned potential PET-MAD (187 atoms): 719 s on 16 vCPUs (Intel Xeon).", "r²SCAN relaxation in our DFT code (187 atoms): 477 s on 16 vCPUs (AMD EPYC).", "r²SCAN single point in our DFT code (187 atoms): 1,035 s on 16 vCPUs (AMD EPYC)."]}